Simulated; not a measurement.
{"title": "First ligand exchange, on β-Si₃N₄(0001) with 6.0 NH₂ and 6.0 NH per nm²: Ge₂H₆ binds at N–H and loses GeH₃ as GeH₄", "sort": "first ligand exchange", "process": "Steps of this sort occur in a precursor's half-cycle of atomic layer deposition. These molecules and this surface are one of many combinations that were calculated for comparison, and need not be a working process.", "equation": "N–H* + Ge₂H₆ → N–GeH₃* + GeH₄", "notation": "A star marks what is bound to the surface. GeH₃ is germyl.", "surface": "β-Si₃N₄(0001) with 6.0 NH₂ and 6.0 NH per nm²", "molecules": ["Ge₂H₆, digermane", "GeH₄, germane"], "series": [{"series": "on several surfaces: Ge₂H₆ binds at X–H and loses GeH₃ as GeH₄", "what_changes": "the surface", "here": "β-Si₃N₄(0001) with 6.0 NH₂ and 6.0 NH per nm²"}], "method": {"slab": "The slab was cut from the bulk crystal, with five atomic planes. Its lowest layers are held at the bulk's places, and their cut bonds are capped with H. Its top was annealed with the learned potential PET-MAD-S 1.6, and r²SCAN+rVV10 then chose among several forms. The cell has r²SCAN+rVV10's own lattice constants. The crystal's own narrow channels run straight through the slab, to its held back. For this record DFT relaxed all but the 60 held atoms of the slab's 159 (Si₄₅N₆₉H₄₅), in a periodic cell of 13.16 by 13.16 Å at 120° (1.50 nm²) that is 25 Å high. Any DFT that went into making the slab beforehand, as for its lattice constants, was done in our DFT code, another plane-wave PAW code.", "dft": "Plane-wave PAW DFT in VASP 6.6.1, with a cutoff of 500 eV, the Γ point alone, Gaussian smearing of 0.01 eV and a dipole correction. Each gas is one molecule in a box, at the same cutoff. The PAW datasets are VASP's Ge_d, H_GW, N_GW_new and Si, whose projectors are applied in real space on slabs. Structures were converged on r²SCAN+rVV10's own forces, to 0.03 eV/Å unless a doubt says otherwise, by our optimiser, in which a learned potential only chooses the next point. Each energy is then a single point from a fresh start, with its total moment held at a whole number. Where a closed shell on a slab had orbitals that polarise easily, or a narrow gap, a start with opposed moments was tried too, and a triplet if that won, if the gap was narrow or, in r²SCAN+rVV10, if one atom had filled and empty levels close together. A molecule with a small gap was tried at other total moments. Other methods began from r²SCAN+rVV10's moments, and on a slab kept an open shell's total. The lowest state is given, and that search can miss a lower one. The values in HSE06-D3(BJ), rev-vdW-DF2 and RPBE are such single points on r²SCAN+rVV10's structures, and not those methods' own minima or saddles. RPBE has no dispersion term, so can put a state that dispersion binds, as it does a large adsorbed molecule, far too high. Short launches in RPBE start each run, seed its spins, and print the charges of r²SCAN+rVV10's orbitals, which they then hold still. Their energies and forces, of which VASP can warn, aren't used.", "search": "Paths were searched with the potential PET-MAD (PET-MAD-S 1.6, learned from r²SCAN without spin), with D3(BJ) added. From 4 choices of reacting atoms it relaxed 224 poses with the bonds half made, tried to climb from 33 of them to saddles, and drove the bonds from 20 other starts, and found 28 paths, repeats included. The choices were of these sorts: at an NH₂ bonded to one Si, with that group's own hydrogen; at an NH bonded to two Si, with that group's own hydrogen; at an NH₂ bonded to one Si, whose proton is passed on by an NH bonded to two Si; at an NH bonded to two Si, whose proton is passed on by an NH₂ bonded to one Si. A second learned potential made 156 further searches for saddles and relaxed 200 poses of the adsorbed gas. 7 of the lowest paths were then tried in DFT. The record gives one that runs downhill from the gas if there is one, and otherwise the lowest, preferring those without side reactions. Each saddle has a negative curvature in DFT, and was followed down on both sides. A lower path, or another reaction altogether, may exist. Any barrier between the gas and the path's start wasn't searched for in DFT.", "clusters": "A value “on a cluster” is the slab's in HSE06-D3(BJ), plus the named method's less HSE06-D3(BJ)'s on H11Ge2NSi, which is cut from each structure around the reacting atoms, with H on its 3 cut bonds. A gas is its own cluster. Those runs are PySCF's, all-electron and scalar-relativistic (X2C), with density fitting and no counterpoise correction. The functionals are in x2c-TZVPPall with added diffuse functions, and the VV10 and rVV10 terms are evaluated on densities that were converged without them. CCSD(T) is on restricted Hartree–Fock orbitals in x2c-TZVPPall, with a frozen core, and without the empty natural orbitals that MP2 and HSE06 hardly fill. MP2 adds those orbitals and the step to x2c-QZVPPall with diffuse functions, without extrapolating. Whatever the cluster leaves out, such as most of a molecule's binding by dispersion, stays the hybrid's. As a test of the cut, the change from r²SCAN+rVV10 to HSE06-D3(BJ) in the barrier differs by 0.04 eV between cluster and slab, or 3% of that value. In six other cases, ωB97M-V's values on a cluster lay a mean 0.07 eV (6%) from its values on the whole slab in our DFT code, mostly binding more, and 0.19 eV (25%) for one adsorption.", "zero_point_terms": "They are harmonic, from the vibrations of 12 atoms at and around the reacting bonds, with all the others held. Each is for r²SCAN+rVV10's own states, and needn't suit a method whose value is between others. DFT's are from central differences of 0.03 Å, which soften the turning of an X–H, so that a free H₂'s or HF's reads up to about 200i cm⁻¹. "}, "known_errors": ["This sort of step missed our check against measurements. Against 4 measured apparent activation energies, of silanes with silica's OH and of water with Al–CH₃, with zero-point terms added, r²SCAN+rVV10 was off by 0.27 eV on average (31% of their mean size), and too low in 2. On the same structures the error was 0.26 eV (30%) in HSE06-D3(BJ), 0.28 eV (33%) in rev-vdW-DF2, 0.48 eV (56%) in RPBE. Of 5 differences over 0.3 eV between those cases, r²SCAN+rVV10 had the right sign in 3, and was off by 0.45 eV (55%) on average. One reference was measured in supercritical CO₂, and one is our slope through two measured rates. No barrier of a metal precursor, or on a nitride, was checked. As a rough test of energies, one molecule's ligand exchanges in r²SCAN+rVV10 released this share of a whole cycle's measured heat, which includes the film's condensation: 72% for Al₂O₃. These checks, and any counts of repeated searches, are from calculations in our DFT code, another code. On our DFT code's structures for 81 cases, VASP's barriers and energies differed from that code's by a mean 0.016 eV in r²SCAN+rVV10 (1.4% of their mean size), by 0.009 eV or less in HSE06-D3(BJ) and RPBE (under 1%), and by 0.031 eV in rev-vdW-DF2 (3%). In the 38 quickest of 64 cases that were repeated whole, r²SCAN+rVV10's values differed by a median 0.013 eV (1%). But three of those searches ended with another path or site, and had values up to fourfold, or 1.5 eV, apart.", "In 97 random steps of this kind, searched with one potential, a second search with twice the tries found a path more than 0.1 eV lower, or one with no barrier, in 16, where barriers averaged 0.9 eV. Three slower ones hadn't ended, and neither search can find a mechanism that wasn't among its routes.", "In our DFT code, a finer k-mesh moved barriers and reaction energies by under 0.01 eV on average (under 1%), and by 0.17 eV at most.", "Energies are electronic ones, extrapolated to no smearing, with no zero-point, thermal or entropy terms and no spin–orbit coupling. They hold for this slab and coverage, and the slab's size wasn't varied for this case."], "reacting_bonds": {"site_and_mechanism": "at an NH₂ bonded to one Si, with that group's own hydrogen", "bonds_to_form": ["H137–Ge164", "Ge160–N134"], "bonds_to_break": ["N134–H137", "Ge160–Ge164"]}, "outcome": "Two saddles were found on the path.", "values": [{"quantity": "barrier", "definition": "The energy of saddle 1 less that of the path's start. It's the path's largest rise from a minimum to a later saddle. In HSE06-D3(BJ), RPBE and ωB97M-V on a cluster, another of the path's saddles or minima gives a larger value, which is the one given.", "eV": {"r²SCAN+rVV10": 1.4, "CCSD(T) on a cluster": 1.56, "HSE06-D3(BJ)": 1.39, "rev-vdW-DF2": 1.35, "RPBE": 1.77, "ωB97M-V on a cluster": 1.52}, "agreement": "The slab's 3 methods with dispersion span 0.05 eV, or 4% of r²SCAN+rVV10's value.", "zero_point_term_to_add_eV": {"r²SCAN+rVV10": -0.01}}, {"quantity": "saddle's energy from the gas", "definition": "The energy of saddle 1 less that of the reactants apart. It's negative where the saddle lies below the gas's level. In HSE06-D3(BJ), RPBE and ωB97M-V on a cluster, another of the path's saddles or minima gives a larger value, which is the one given.", "eV": {"r²SCAN+rVV10": 1.06, "CCSD(T) on a cluster": 1.14, "HSE06-D3(BJ)": 0.94, "rev-vdW-DF2": 1.06, "RPBE": 2.02, "ωB97M-V on a cluster": 1.1}, "agreement": "The slab's 3 methods with dispersion agree on the sign, and span 0.12 eV, or 11% of r²SCAN+rVV10's value. RPBE, without dispersion, has the same sign as r²SCAN+rVV10.", "zero_point_term_to_add_eV": {"r²SCAN+rVV10": 0.0}}, {"quantity": "reverse barrier", "definition": "The energy of saddle 1 less that of the path's end. It's the largest such rise on the way back from the path's end. In HSE06-D3(BJ), RPBE and ωB97M-V on a cluster, another of the path's saddles or minima gives a larger value, which is the one given.", "eV": {"r²SCAN+rVV10": 1.07, "CCSD(T) on a cluster": 1.36, "HSE06-D3(BJ)": 1.08, "rev-vdW-DF2": 1.05, "RPBE": 1.44, "ωB97M-V on a cluster": 1.3}, "agreement": "The slab's 3 methods with dispersion span 0.03 eV, or 3% of r²SCAN+rVV10's value.", "zero_point_term_to_add_eV": {"r²SCAN+rVV10": 0.07}}, {"quantity": "largest rise", "definition": "Each method's own largest rise from one state to a later one, between the reactants and the products, among the states that it calculated. In r²SCAN+rVV10 it's from the path's start to saddle 1.", "eV": {"r²SCAN+rVV10": 1.4, "CCSD(T) on a cluster": 1.56, "HSE06-D3(BJ)": 1.39, "rev-vdW-DF2": 1.36, "RPBE": 2.02, "ωB97M-V on a cluster": 1.52}, "agreement": "The slab's 3 methods with dispersion span 0.04 eV, or 3% of r²SCAN+rVV10's value.", "zero_point_term_to_add_eV": {"r²SCAN+rVV10": -0.01}}, {"quantity": "adsorption energy", "definition": "The energy of the path's start less that of the reactants apart. It's negative where the gas binds, before it reacts. Only places near the reacting sites were searched.", "eV": {"r²SCAN+rVV10": -0.34, "CCSD(T) on a cluster": -0.42, "HSE06-D3(BJ)": -0.45, "rev-vdW-DF2": -0.29, "RPBE": 0.26, "ωB97M-V on a cluster": -0.42}, "agreement": "The slab's 3 methods with dispersion agree on the sign, and span 0.16 eV, or 47% of r²SCAN+rVV10's value. RPBE, without dispersion, has the opposite sign to r²SCAN+rVV10.", "zero_point_term_to_add_eV": {"r²SCAN+rVV10": 0.02}}, {"quantity": "reaction energy", "definition": "The energy of the products apart less that of the reactants apart. It's negative where the step releases energy. The surface after was relaxed from this path's end, and may not be in its lowest form.", "eV": {"r²SCAN+rVV10": 0.17, "CCSD(T) on a cluster": -0.02, "HSE06-D3(BJ)": 0.09, "rev-vdW-DF2": 0.16, "RPBE": 0.48, "ωB97M-V on a cluster": 0.01}, "agreement": "The slab's 3 methods with dispersion agree on the sign, and span 0.08 eV, or 47% of r²SCAN+rVV10's value. RPBE, without dispersion, has the same sign as r²SCAN+rVV10.", "zero_point_term_to_add_eV": {"r²SCAN+rVV10": -0.08}}, {"quantity": "reaction energy before anything leaves", "definition": "The energy of the path's end less that of the reactants apart.", "eV": {"r²SCAN+rVV10": -0.01, "CCSD(T) on a cluster": -0.23, "HSE06-D3(BJ)": -0.13, "rev-vdW-DF2": 0.0, "RPBE": 0.58, "ωB97M-V on a cluster": -0.2}, "agreement": "The slab's 3 methods with dispersion span 0.13 eV.", "zero_point_term_to_add_eV": {"r²SCAN+rVV10": -0.06}}, {"quantity": "desorption energy of what leaves", "definition": "The energy of the products apart less that of the path's end. It includes the surface's relaxation afterwards, and no barrier to it was searched for.", "eV": {"r²SCAN+rVV10": 0.18, "CCSD(T) on a cluster": 0.2, "HSE06-D3(BJ)": 0.23, "rev-vdW-DF2": 0.15, "RPBE": -0.1, "ωB97M-V on a cluster": 0.21}, "agreement": "The slab's 3 methods with dispersion agree on the sign, and span 0.08 eV, or 44% of r²SCAN+rVV10's value. RPBE, without dispersion, has the opposite sign to r²SCAN+rVV10.", "zero_point_term_to_add_eV": {"r²SCAN+rVV10": -0.02}}], "rate_constants": {"about": "log₁₀ of rates in s⁻¹ over one saddle at one site, by harmonic transition-state theory. Each takes its method's energies, and r²SCAN+rVV10's quantum vibrations of the atoms that the zero-point terms cover, with those under 50 cm⁻¹ raised to that. The spread is that of the methods with dispersion. It isn't the whole error, since tunnelling, other paths, anharmonic motion and the other atoms' entropy are left out. None is given where a barrier is too low for the theory, or from a molecule that the method binds by under 3kT. They haven't been checked against measurements, and aren't rates of growth or etching.", "tables": [{"of": "From the gas over saddle 1. It's for a free site and an ideal gas at 1 Torr, and holds while adsorbed molecules mostly desorb again. None is given where they would mostly fill the site. In RPBE and ωB97M-V on a cluster another saddle or minimum gives a larger rise, so there the step is probably slower.", "rates": [{"celsius": 100, "log10_per_second": {"r²SCAN+rVV10": -13.8, "CCSD(T) on a cluster": -14.9, "HSE06-D3(BJ)": -12.0, "rev-vdW-DF2": -13.8, "RPBE": -24.7, "ωB97M-V on a cluster": -13.9}, "spread_in_decades": 2.9}, {"celsius": 200, "log10_per_second": {"r²SCAN+rVV10": -10.7, "CCSD(T) on a cluster": -11.6, "HSE06-D3(BJ)": -9.3, "rev-vdW-DF2": -10.7, "RPBE": -19.3, "ωB97M-V on a cluster": -10.8}, "spread_in_decades": 2.3}, {"celsius": 300, "log10_per_second": {"r²SCAN+rVV10": -8.7, "CCSD(T) on a cluster": -9.4, "HSE06-D3(BJ)": -7.5, "rev-vdW-DF2": -8.7, "RPBE": -15.7, "ωB97M-V on a cluster": -8.7}, "spread_in_decades": 1.9}, {"celsius": 400, "log10_per_second": {"r²SCAN+rVV10": -7.2, "CCSD(T) on a cluster": -7.8, "HSE06-D3(BJ)": -6.2, "rev-vdW-DF2": -7.2, "RPBE": -13.2, "ωB97M-V on a cluster": -7.3}, "spread_in_decades": 1.6}]}, {"of": "From the path's start over saddle 1. The molecule can desorb instead, so this doesn't rank gases by how readily they react. In RPBE and ωB97M-V on a cluster another saddle or minimum gives a larger rise, so there the step is probably slower.", "rates": [{"celsius": 100, "log10_per_second": {"r²SCAN+rVV10": -6.8, "CCSD(T) on a cluster": -8.9, "HSE06-D3(BJ)": -6.4, "rev-vdW-DF2": -6.2, "RPBE": null, "ωB97M-V on a cluster": -8.0}, "spread_in_decades": 2.7}, {"celsius": 200, "log10_per_second": {"r²SCAN+rVV10": -2.9, "CCSD(T) on a cluster": -4.6, "HSE06-D3(BJ)": -2.6, "rev-vdW-DF2": -2.4, "RPBE": null, "ωB97M-V on a cluster": -3.8}, "spread_in_decades": 2.2}, {"celsius": 300, "log10_per_second": {"r²SCAN+rVV10": -0.4, "CCSD(T) on a cluster": -1.8, "HSE06-D3(BJ)": -0.2, "rev-vdW-DF2": 0.0, "RPBE": null, "ωB97M-V on a cluster": -1.2}, "spread_in_decades": 1.8}, {"celsius": 400, "log10_per_second": {"r²SCAN+rVV10": 1.3, "CCSD(T) on a cluster": 0.2, "HSE06-D3(BJ)": 1.6, "rev-vdW-DF2": 1.7, "RPBE": null, "ωB97M-V on a cluster": 0.7}, "spread_in_decades": 1.5}]}, {"of": "Backwards from the path's end over saddle 1. The molecule can desorb instead, so this doesn't rank gases by how readily they react. In RPBE and ωB97M-V on a cluster another saddle or minimum gives a larger rise, so there the step is probably slower.", "rates": [{"celsius": 100, "log10_per_second": {"r²SCAN+rVV10": -4.4, "CCSD(T) on a cluster": -8.4, "HSE06-D3(BJ)": -4.3, "rev-vdW-DF2": -4.2, "RPBE": null, "ωB97M-V on a cluster": -7.1}, "spread_in_decades": 4.2}, {"celsius": 200, "log10_per_second": {"r²SCAN+rVV10": -1.2, "CCSD(T) on a cluster": -4.4, "HSE06-D3(BJ)": -1.1, "rev-vdW-DF2": -1.1, "RPBE": null, "ωB97M-V on a cluster": -3.3}, "spread_in_decades": 3.3}, {"celsius": 300, "log10_per_second": {"r²SCAN+rVV10": 0.8, "CCSD(T) on a cluster": -1.8, "HSE06-D3(BJ)": 0.9, "rev-vdW-DF2": null, "RPBE": null, "ωB97M-V on a cluster": -0.9}}, {"celsius": 400, "log10_per_second": {"r²SCAN+rVV10": null, "CCSD(T) on a cluster": 0.0, "HSE06-D3(BJ)": 2.3, "rev-vdW-DF2": null, "RPBE": null, "ωB97M-V on a cluster": 0.8}}]}]}, "notes": ["Where two minima follow each other on the path, the saddle between them wasn't located. They can differ in conformation or in bonding.", "A separate search over sites and conformers found no product of this equation alone that lies more than 0.05 eV below this path's.", "HSE06-D3(BJ)'s exact exchange is on VASP's coarser grid (PRECFOCK = Fast). "], "states": {"about": "All of these are r²SCAN+rVV10's, unless a key names another method. An atom's number is its place in the cell, and a bonded neighbour is any atom within about 1.3 times the sum of the covalent radii, which at a saddle can be a mere contact. Energies count from the surface before the step, with any arriving gas far away. An imaginary wavenumber is from DFT's curvature along a direction that the optimiser's model gave, so its size is roughly a lower limit. Stiff vibrations are the harmonic ones above 1300 cm⁻¹, of the atoms around the reacting bonds alone. A slab's gap and edges are those of the whole thin slab at its k-points, surface states and underside included, so they aren't the material's own. Where a molecule has no bound empty level, its LUMO is a state of its box. The dipole is the whole cell's, and is positive where its positive end is on top. Bader's charges are from VASP's smooth valence density, in basins that critic2 found, and in tests lay up to 0.23 e from those of our DFT code (about 6% of Si's, and 10% of H's). ", "in_order": [{"state": "the surface before the step", "is": "a minimum", "lengths_Å": {"N134–H137": 1.01}, "stiff_vibrations_per_cm": [1526, 3503, 3603], "bonded_neighbours_Å": {"N134": "H140 1.01, H137 1.01, Si86 1.73", "H137": "N134 1.01"}, "bader_charges_e": {"N134": -1.67, "H137": 0.43}, "gap_eV": {"r²SCAN+rVV10": 3.7, "HSE06-D3(BJ)": 4.14}, "band_edges_from_the_vacuum_eV": {"r²SCAN+rVV10": {"highest_filled": -4.24, "lowest_empty": -0.54}, "HSE06-D3(BJ)": {"highest_filled": -4.86, "lowest_empty": -0.73}}, "dipole_e_Å": 0.75}, {"state": "the arriving gas", "is": "a molecule of Ge₂H₆", "lengths_Å": {"Ge160–Ge164": 2.4}, "stiff_vibrations_per_cm": [2129, 2133, 2143, 2144, 2154, 2155], "bonded_neighbours_Å": {"Ge160": "H163 1.53, H162 1.53, H161 1.53, Ge164 2.40", "Ge164": "H167 1.53, H165 1.53, H166 1.53, Ge160 2.40"}, "bader_charges_e": {"Ge160": 0.92, "Ge164": 0.92}, "homo_lumo_gap_eV": {"r²SCAN+rVV10": 6.93, "HSE06-D3(BJ)": 7.18}}, {"state": "the path's start", "is": "a minimum", "energy_eV": -0.34, "lengths_Å": {"H137–Ge164": 3.15, "Ge160–N134": 5.41, "N134–H137": 1.01, "Ge160–Ge164": 2.4}, "bonded_neighbours_Å": {"N134": "H140 1.01, H137 1.01, Si86 1.73", "H137": "N134 1.01", "Ge160": "H161 1.51, H162 1.53, H163 1.53, Ge164 2.40", "Ge164": "H167 1.53, H166 1.53, H165 1.53, Ge160 2.40"}, "bader_charges_e": {"N134": -1.67, "H137": 0.43, "Ge160": 0.94, "Ge164": 0.9, "sum over the atoms from the gas": 0.0}, "gap_eV": {"r²SCAN+rVV10": 3.68, "HSE06-D3(BJ)": 4.16}, "dipole_e_Å": 0.6}, {"state": "saddle 1", "is": "a saddle", "energy_eV": 1.06, "lengths_Å": {"H137–Ge164": 2.64, "Ge160–N134": 1.99, "N134–H137": 1.03, "Ge160–Ge164": 2.95}, "angles_deg": {"N134–H137–Ge164": 127, "Ge160–Ge164–H137": 50, "H137–N134–Ge160": 99, "Ge164–Ge160–N134": 84}, "bonded_neighbours_Å": {"N134": "H137 1.03, H140 1.03, Si86 1.81, Ge160 1.99", "H137": "N134 1.03", "Ge160": "H163 1.52, H162 1.53, H161 1.56, N134 1.99, Ge164 2.95", "Ge164": "H167 1.56, H166 1.57, H165 1.58, Ge160 2.95"}, "bader_charges_e": {"N134": -1.64, "H137": 0.48, "Ge160": 1.41, "Ge164": 0.53}, "gap_eV": {"r²SCAN+rVV10": 3.25, "HSE06-D3(BJ)": 3.6}, "dipole_e_Å": -0.28}, {"state": "intermediate 1", "is": "a minimum", "energy_eV": 0.88, "lengths_Å": {"H137–Ge164": 2.3, "Ge160–N134": 1.92, "N134–H137": 1.08, "Ge160–Ge164": 3.58}}, {"state": "intermediate 2", "is": "a minimum", "energy_eV": 0.99, "lengths_Å": {"H137–Ge164": 2.28, "Ge160–N134": 1.92, "N134–H137": 1.09, "Ge160–Ge164": 3.56}}, {"state": "saddle 2", "is": "a saddle", "energy_eV": 1.06, "lengths_Å": {"H137–Ge164": 1.93, "Ge160–N134": 1.89, "N134–H137": 1.28, "Ge160–Ge164": 3.55}, "angles_deg": {"N134–H137–Ge164": 161, "Ge160–Ge164–H137": 40, "H137–N134–Ge160": 96, "Ge164–Ge160–N134": 63}, "imaginary_wavenumber_per_cm": 960, "bonded_neighbours_Å": {"N134": "H140 1.04, H137 1.28, Si86 1.79, Ge160 1.89", "H137": "N134 1.28, Ge164 1.93", "Ge160": "H163 1.52, H161 1.52, H162 1.52, N134 1.89", "Ge164": "H166 1.55, H165 1.56, H167 1.57, H137 1.93"}, "bader_charges_e": {"N134": -1.66, "H137": 0.26, "Ge160": 1.45, "Ge164": 0.65}, "gap_eV": {"r²SCAN+rVV10": 3.73, "HSE06-D3(BJ)": 4.0}, "dipole_e_Å": -0.04}, {"state": "the path's end", "is": "a minimum", "energy_eV": -0.01, "lengths_Å": {"H137–Ge164": 1.52, "Ge160–N134": 1.83, "N134–H137": 4.23, "Ge160–Ge164": 4.74}, "stiff_vibrations_per_cm": [2078, 2125, 2138, 2151, 2168, 2169, 2172, 3401], "bonded_neighbours_Å": {"N134": "H140 1.02, Si86 1.73, Ge160 1.83", "H137": "Ge164 1.52", "Ge160": "H163 1.53, H162 1.53, H161 1.54, N134 1.83", "Ge164": "H137 1.52, H167 1.52, H165 1.52, H166 1.52"}, "bader_charges_e": {"N134": -1.77, "H137": -0.3, "Ge160": 1.5, "Ge164": 1.24}, "gap_eV": {"r²SCAN+rVV10": 3.66, "HSE06-D3(BJ)": 4.13}, "dipole_e_Å": 0.59}, {"state": "the surface after the step", "is": "a minimum", "lengths_Å": {"Ge160–N134": 1.83}, "stiff_vibrations_per_cm": [2084, 2115, 2137, 3422], "bonded_neighbours_Å": {"N134": "H140 1.02, Si86 1.72, Ge160 1.83", "Ge160": "H163 1.53, H162 1.53, H161 1.54, N134 1.83"}, "bader_charges_e": {"N134": -1.78, "Ge160": 1.51}, "gap_eV": {"r²SCAN+rVV10": 3.78, "HSE06-D3(BJ)": 4.22}, "band_edges_from_the_vacuum_eV": {"r²SCAN+rVV10": {"highest_filled": -4.43, "lowest_empty": -0.65}, "HSE06-D3(BJ)": {"highest_filled": -5.04, "lowest_empty": -0.81}}, "dipole_e_Å": 0.6}, {"state": "the leaving gas", "is": "a molecule of GeH₄", "lengths_Å": {"H137–Ge164": 1.52}, "stiff_vibrations_per_cm": [2156, 2172, 2173, 2174], "bonded_neighbours_Å": {"H137": "Ge164 1.52", "Ge164": "H167 1.52, H166 1.52, H165 1.52, H137 1.52"}, "bader_charges_e": {"H137": -0.31, "Ge164": 1.25}, "homo_lumo_gap_eV": {"r²SCAN+rVV10": 8.43, "HSE06-D3(BJ)": 8.66}}]}, "structures": {"about": "Positions in Å of the reacting groups and the atoms that hold them, with the vacuum along +z. The slab is periodic in its plane, so two bonded atoms may be printed a cell apart. The minima and saddles are r²SCAN+rVV10's.", "the path's start": "Si86 1.54 9.81 13.02; N134 2.11 8.98 14.42; H137 2.06 9.52 15.28; H140 1.80 8.02 14.56; Ge160 -1.89 11.67 16.88; H161 -2.34 11.25 15.49; H162 -1.65 13.18 16.93; H163 -3.00 11.35 17.89; Ge164 0.09 10.49 17.53; H165 1.35 11.08 16.89; H166 0.01 9.02 17.11; H167 0.29 10.52 19.05", "saddle 1": "Si86 1.54 9.85 12.96; N134 1.97 8.90 14.44; H137 2.99 8.81 14.57; H140 1.64 7.93 14.28; Ge160 1.47 9.55 16.25; H161 -0.01 9.78 15.83; H162 1.93 10.95 16.64; H163 1.38 8.47 17.31; Ge164 4.34 9.15 16.82; H165 5.37 10.33 16.63; H166 5.34 7.95 16.92; H167 4.03 9.37 18.33", "saddle 2": "Si86 1.53 9.83 13.01; N134 1.98 8.91 14.48; H137 3.03 9.28 15.13; H140 2.09 7.93 14.17; Ge160 0.81 8.85 15.97; H161 -0.13 7.68 15.76; H162 0.07 10.17 16.04; H163 1.70 8.63 17.18; Ge164 4.16 9.86 16.58; H165 5.56 10.54 16.45; H166 4.43 8.88 17.75; H167 3.42 11.01 17.33", "the path's end": "Si86 1.53 9.81 13.01; N134 2.04 8.94 14.42; H137 5.30 9.91 16.95; H140 1.87 7.94 14.32; Ge160 1.69 9.55 16.11; H161 0.23 10.00 16.30; H162 2.59 10.75 16.42; H163 2.00 8.41 17.08; Ge164 5.90 11.13 17.62; H165 7.12 11.60 16.83; H166 6.32 10.77 19.04; H167 4.87 12.25 17.67"}, "run_times": ["search for the step's paths with the learned potential PET-MAD and D3(BJ) (167 atoms): 15,016 s on 16 vCPUs (AMD EPYC).", "first guesses at the step's saddles with the learned potential PET-MAD and D3(BJ) (167 atoms): 689 s on 16 vCPUs (AMD EPYC).", "searches for saddles and their ends with a learned potential, and not DFT, 3 runs (167 atoms): 26 to 760 s each on one shared H100.", "relaxations with a learned potential, and not DFT, 2 runs (162 to 167 atoms): 24 to 63 s each on one shared H100.", "checks of the proposed structures with the learned potential PET-MAD and D3(BJ), 2 runs (167 atoms): 41 to 263 s each on 8 vCPUs (AMD EPYC).", "search for the lowest product with the learned potential PET-MAD and D3(BJ) (167 atoms): 550 s on 16 vCPUs (Intel Xeon).", "single points of a molecule or a capped cluster in HSE06-D3(BJ), ωB97M-V, r²SCAN+rVV10, in a triple-zeta basis, in PySCF, 8 runs (5 to 15 atoms): 14 to 82 s each on 8 vCPUs (AMD EPYC, Intel Xeon).", "CCSD(T) of a molecule or a capped cluster in a triple-zeta basis, with MP2 in a quadruple-zeta one, in PySCF, 8 runs (5 to 15 atoms): 11 to 200 s each on 8 vCPUs (AMD EPYC, Intel Xeon)."]}